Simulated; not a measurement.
{"formula": "Ta2NbAu2", "space_group": "I4/mmm", "property": "Bader charges", "method": {"name": "r²SCAN, with Bader's analysis of the density", "program": "our DFT code", "known_error": "In our tests on over 100 crystals, our DFT code's and VASP's mean charges of an element differed by 0.01 e in the median, and by about 0.3 e at most, in perchlorates, where our DFT code's match a calculation with all the electrons."}, "notes": ["A Bader charge is not an oxidation state: in a salt it's usually smaller, and in an alloy it also counts how the atoms share the space.", "Our own script averages the atoms' charges, and gives any maximum of the density on a bond between two like atoms of a non-metal or metalloid to those atoms.", "Electrons between the atoms, as in an electride, count as an atom's unless the density has a maximum there.", "The values leave out spin–orbit coupling."], "structure": {"cell": {"a": 3.39, "c": 15.3}, "sites": [["Ta", "4e", 0, 0, 0.3991], ["Nb", "2a", 0, 0, 0], ["Au", "4e", 0, 0, 0.1991]], "relaxed_in": "r²SCAN", "starting_structure": "a calculated one from the Open Quantum Materials Database"}, "values": {"mean_charges_e": {"Ta": 0.72, "Nb": 0.28, "Au": -0.86}, "mean_basin_volumes_Å3": {"Ta": 16.2, "Nb": 16.2, "Au": 19.7}}, "ground_state": {"method": "r²SCAN", "program": "our DFT code", "energy_above_hull_meV_per_atom": 0, "magnetic_order": "none"}, "run_times": {"this_property": ["Our DFT code, r²SCAN single point with Bader charges (5 atoms, 1,125 k-points): 23 s on 4 vCPUs (AMD EPYC)."]}}